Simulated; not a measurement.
{"formula": "GaRuO4", "space_group": "P2_1/c", "property": "a calculation that gave no result", "of": {"calculation": "a core-hole calculation", "settings": {"element": "Ru", "functional": "hse06"}}, "method": {"name": "a core-hole calculation in HSE06, for the crystal as relaxed in r²SCAN", "program": "dft"}, "notes": ["The remaining notes are on the crystal's structure and ground state.", "r²SCAN can choose the wrong magnetic order, or give one to a crystal that really has none."], "caution": "The crystal's structure or ground state is in some doubt; see the notes after the results.", "structure": {"cell": {"a": 5.458, "b": 4.537, "c": 5.451, "beta": 113.34}, "sites": [["Ga", "2a", 0, 0, 0], ["Ru", "2d", 0.5, 0, 0.5], ["O", "4e", 0.1587, 0.1931, 0.3536], ["O", "4e", 0.3501, 0.7016, 0.6594]], "relaxed_in": "r²SCAN", "starting_structure": "a calculated one from the Alexandria database"}, "ground_state": {"method": "r²SCAN", "program": "dft", "energy_above_hull_meV_per_atom": 5, "magnetic_order": "antiferromagnetic"}, "notes_on_the_results": {"notes": ["The DFT code gave no binding energy, since with the hole the supercell's moments or occupations changed by more than it allows for a hole.", "The remaining notes are on the crystal's structure and ground state.", "Without a U, the gap in r²SCAN of a compound with moments on an open d shell can be several times too narrow.", "The ground state leaves out spin–orbit coupling, which is strong on Ru, and can change or remove the moments, and with them the order and any gap."]}, "run_times": {"this_calculation": ["HSE06 single point (24 atoms, 32 k-points, spin-polarised): 50 s on 16 vCPUs (AMD EPYC).", "PBEsol+U DFPT permittivity and Born charges with their ground state (24 atoms, 144 k-points, further k-points of its own for the field's response, spin-polarised): 3.0 min on 16 vCPUs (AMD EPYC).", "pydefect, image-charge correction: 1 s on 4 vCPUs (AMD EPYC).", "HSE06 ΔSCF core-level binding energy from a ground state and a core-hole run, with its final state rejected (96 atoms, 8 k-points, spin-polarised): 3.6 h on 32 vCPUs (AMD EPYC).", "Together these used 117 vCPU-hours."]}}